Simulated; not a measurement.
{"formula": "Pd3PtIn4", "space_group": "R3", "property": "optical response and colour of a metal", "method": {"name": "r²SCAN", "program": "dft", "known_error": "In our tests on 21 metals, its reflectance near 633 nm missed the measured one by 4 percentage points in the median, but by 19 to 28 in copper, TiN and AuAl₂, and in an earlier test by 38 in VN."}, "notes": ["The spectrum is that of independent particles, without local fields or spin–orbit coupling. The free electrons' damping isn't calculated, but taken as 0.1 eV. The transitions between bands are smeared by 0.1 eV, and their lifetimes, which would smooth peaks and dips, are left out.", "A reflectance is a flat surface's at normal incidence, and the colour is that of its mirror reflection in daylight. They and ε are means over polarisations. The film is free-standing and has that mean ε, and the sunlight is AM1.5G. The sphere is far smaller than the wavelength, and a value for a range is a mean over photon energy.", "The lowest plasmon is taken as the first energy at which ε₁ rises through zero with an ε₂ under 2, or under 5 if that zero is sharp. The strongest peak of energy loss can lie far higher. Over 8 eV ε₁ often grazes zero, so the plasmon can be many eV wide, and another zero could have counted. Its energy hasn't been tested against measurement."], "structure": {"cell": {"a": 7.416, "c": 9.015}, "sites": [["Pd", "9b", 0.029, 0.7668, 0], ["Pt", "3a", 0, 0, 0.5303], ["In", "3a", 0, 0, 0.225], ["In", "9b", 0.1053, 0.3945, 0.4337]], "relaxed_in": "r²SCAN", "starting_structure": "a calculated one from the Open Quantum Materials Database"}, "values": {"unscreened_plasma_energy_of_free_electrons_eV": 4.83, "least_unscreened_plasma_energy_over_polarisations_eV": 4.72, "polarisation_of_plasmon_and_onset": "none, as they are those of the mean ε", "lowest_plasmon_eV": 11.69, "interband_onset_eV": null, "reflectance_percent": {"450 nm": 52, "550 nm": 59, "633 nm": 62, "650 nm": 62}, "permittivity_at_633_nm": {"ε1": -6.6, "ε2": 23}, "interband_ε2": {"0.5 eV": 60, "0.75 eV": 38, "1 eV": 26, "1.25 eV": 36, "1.5 eV": 26, "2 eV": 22, "3 eV": 12, "5 eV": 6.7}, "plasmonic_quality_−ε1/ε2_at_633_nm": 0.28, "colour_CIELAB": {"L*": 82, "a*": -2, "b*": 6, "C*": 6}, "sunlight_absorbed_by_an_opaque_piece_percent": 38, "daylight_through_a_10_nm_film_percent": 22, "width_of_hyperbolic_range_eV": 0.0, "absorption_of_a_small_sphere_in_water_um2_per_um3": {"400 to 700 nm": 17, "700 to 1350 nm": 4.9}, "mean_interband_ε2_from_800_to_2500_nm": 36}, "ground_state": {"method": "r²SCAN", "program": "dft", "energy_above_hull_meV_per_atom": 25, "magnetic_order": "none"}, "notes_on_the_results": {"notes": ["The free electrons' plasma energy is 4.83 eV (4.7 across c and 5.0 along c). The mean ε₁ first rises through zero at 1.08 eV, but with an ε₂ of 30 that is too damped to count as a plasmon. The lowest zero that is sharp, or has little loss, is the plasmon at 11.69 eV.", "Up to 8 eV, the mean ε₂ of the transitions between bands has a local peak of 36 at 1.3 eV. It is already over 1 at 0.3 eV, the lowest energy that is looked at, so no onset is given. A clear window, in which it stays under 1 just above the plasmon, is looked for only where the plasmon lies under 5 eV.", "At 633 nm, depending on the polarisation, it reflects 61% across c and 63% along c, a contrast of 2 points.", "The absorption of a small sphere of it in water has no strong, clear peak between 0.5 and 5 eV, but rises to 64 μm² per μm³ by 5 eV. The sphere's plasmon needs ε₁ near −3.5 and a small ε₂.", "From 1.59 eV to 1.67 eV, ε₁ is negative for one polarisation and positive for another, and that is the widest of several such stretches. But to count as hyperbolic it has to be larger in size than ε₂ in both, and no such range is 0.05 eV wide. Within that stretch it comes nearest at 1.64 eV, where ε is −4.8 + 24i across c and 0.66 + 27i along c."]}, "run_times": {"this_property": ["r²SCAN single point with independent-particle optics (8 atoms, 432 k-points, 127 bands, k·p interpolation between the k-points): 2.3 min on 4 vCPUs (AMD EPYC)."]}}